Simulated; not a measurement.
{"film": "amorphous InGaZnO₄ (cooled at 3 K/ps)", "defect": "one added H", "method": "Plane-wave PAW DFT in VASP 6.6.1, with the potentials In_d, Ga_d_GW, Zn, O and H, at 450 eV, in a periodic amorphous cell of about 72 metal atoms, made self-consistent at the one k-point (¼, ¼, ¼). Each run begins with a rough one in PBEsol, which in a charged cell gives a BRMIX warning, as it starts from neutral atoms. Every run is a single point at a structure that r²SCAN relaxed in our DFT code, in a cell that a learned potential had quenched. A defect's structure is a minimum from a search about one site. It needn't be the lowest there, nor its charge the stable one. The cell has one defect for about 100 O, and a uniform background cancels any charge. Its O are matched to the perfect film's by the least movement, which also names any vacant site, and a distance from the defect is from the nearest of that site and its H. r²SCAN and LAK are meta-GGAs, and HSE06 is a screened hybrid. A quadrupole coupling, as NMR sees it, is C_Q = eQV_zz/h, where V_zz is the largest principal value in size of the electric field gradient at the nucleus, with the atoms at rest and no spin. η is that tensor's asymmetry, from 0 to 1, and near 1 the sign of C_Q means little. Q is 2.85783 for ²H, −25.58 for ¹⁷O, 772 for ¹¹⁵In, 107 for ⁷¹Ga and 122 for ⁶⁷Zn, in mb (Pyykkö, Mol. Phys. 116, 1328, 2018), the last good to 8%. The cores are frozen, so their polarisation is left out. The atoms described are any H, any hydroxyl's O, the nearest metal to any H on metal and, where electrons are trapped, the nearby metal or pair of metals whose spheres gain most s electrons in r²SCAN. Beside an H, those must also match the metals that hold the electrons in our DFT code. If that leaves no O or no metal, the most changed one is added, which is that within 4 Å whose 1s level the defect moves most, up or down. In, Ga and Zn count as bonded to O within 2.65, 2.35 and 2.5 Å, and to H within 2.45, 2.2 and 2.25, and H to O within 1.3.", "film's_making": "The film is modelled by 8 cubic, periodic and stoichiometric cells of 168 atoms, with no surface and no hydrogen of their own. A learned potential cooled each from a melt, at 3 K/ps from 1,900 to 700 K, at no pressure. r²SCAN relaxed the cells to zero pressure, though a cube keeps a shear stress of about 1 GPa, and aged them: it put a vacancy (neutral, and +2) or a proton at each O, or a hydride beside each metal atom, relaxed, undid that and relaxed again, and kept any form that was over 0.04 eV lower with no O–O or metal–metal bond. A wider search can still find lower ones. A sputtered or ALD film isn't made so, and its structure may differ.", "known_errors": "Against PySCF's r²SCAN with all electrons in 11 small molecules, the gradients at In, Ga and Zn were on average 10 to 12% too small with the usual potentials, and 2 to 4% with semicore ones, which free the next s and p shells. With either they were about 4% too small at O, and 3% too large at H. In four cells of amorphous InGaZnO₄, semicore potentials raised In's by 10%, Ga's by 9% and Zn's by 4%. No value here is corrected for that. In five defects' cells with the usual potentials, a cutoff of 600 eV or four k-points moved an element's in r²SCAN by under 1% on average. No larger cell was tried, and no second code has repeated a film.", "lab_check": "Against seven measured couplings of Zn, Ga and O in crystalline oxides and hydroxides, r²SCAN's median miss was 20%, which misses our bar of 15%, LAK's 20% and HSE06's 18%. r²SCAN's were 20 to 26% too small at three Ga, 43% at the one Zn, and up to 17% too large at three O. With semicore potentials, which we tried afterwards, its median miss was 18%. We found none at In or H, or in a film.", "series": "Quadrupole couplings: added H atoms in amorphous InGaZnO₄ (cooled at 3 K/ps)", "cell": {"name": "cell 1, site 140", "atoms_with_no_defect": "In24 Ga24 Zn24 O96", "side_Å": 12.86, "film's_density_g/cm³": 5.88}, "charge": "−1", "hydrogen_is": "a hydroxyl", "atoms_within_4_Å_of_the_defect_or_described_below,_by_their_numbers_in_this_cell,_xyz_in_Å": "H 168: 0.00 0.00 0.00; O 160: -0.11 0.69 -0.71; O 124: 0.20 -1.25 1.02; Ga 35: -0.68 -0.37 -2.11; In 18: 1.01 0.25 2.29; Zn 49: 0.88 2.41 -0.50; Ga 38: 0.98 -2.47 -0.14; O 89: 0.00 -2.08 -1.75; O 140: -2.48 -1.24 0.12; Ga 41: -1.83 -1.04 1.80; O 90: 1.57 2.04 1.34; O 163: -1.07 0.42 2.67; O 84: -2.49 0.13 -2.27; Zn 60: -3.45 0.31 -0.40; O 123: 3.03 -0.12 1.90; O 146: 2.80 -2.21 -0.51; O 148: 0.01 0.27 -3.69; Ga 44: 3.40 1.38 0.76; O 95: -0.57 3.71 0.37; In 9: -2.33 2.94 1.20; O 153: 2.67 0.23 -2.95; Ga 45: -1.55 2.04 3.54", "about_this_form": ["In r²SCAN this form's highest filled level lies over the conduction edge or within 0.3 eV of it, so in a larger cell the band may take its electrons.", "Its H is bonded as at charge +1, and metals nearby trap the two further electrons. Except in Ga-rich films with no In, such forms nearly always lie over their site's form at +1 in HSE06, even with the Fermi level at the conduction edge.", "The film doesn't go back once this defect is undone, so its changes include a lasting rearrangement."], "nuclei": [{"nucleus": "²H of atom 168", "is": "a hydroxyl's H", "neighbours_(and_how_many_O_each_metal_has)": "nearest O at 1.001 and 1.63 Å; its O has Ga at 1.84 Å (4 O), Zn at 2.00 Å (5 O)", "C_Q_MHz": {"r²SCAN": 0.186, "LAK": 0.183, "HSE06": 0.186}, "η": {"r²SCAN": 0.15, "LAK": 0.16, "HSE06": 0.15}}, {"nucleus": "¹⁷O of atom 160", "is": "a hydroxyl's O", "neighbours_(and_how_many_O_each_metal_has)": "Ga at 1.84 Å (4 O), Zn at 2.00 Å (5 O); H at 1.001 Å", "from_the_defect_Å": 1.0, "in_the_perfect_film": "Ga at 1.81 Å (4 O), Zn at 1.94 Å (5 O), In at 2.20 Å (6 O)", "moved_from_there_Å": 0.53, "in_the_perfect_film_in_r²SCAN": {"C_Q_MHz": 4.55, "η": 0.94}, "C_Q_MHz": {"r²SCAN": 5.97, "LAK": 5.73, "HSE06": 6.16}, "η": {"r²SCAN": 0.51, "LAK": 0.65, "HSE06": 0.48}}, {"nucleus": "¹¹⁵In of atom 9", "is": "a metal with a share of the trapped electrons", "neighbours": "O at 2.09, 2.09 and 2.15 Å; nearest metal Ga at 2.62 Å", "from_the_defect_Å": 3.93, "in_the_perfect_film": "O at 2.07, 2.09, 2.17, 2.23 and 2.27 Å; nearest metal In at 3.24 Å", "moved_from_there_Å": 0.59, "s_electrons_gained_in_r²SCAN": 0.21, "in_the_perfect_film_in_r²SCAN": {"C_Q_MHz": 95, "η": 0.59}, "C_Q_MHz": {"r²SCAN": -302, "LAK": -322, "HSE06": -329}, "η": {"r²SCAN": 0.79, "LAK": 0.72, "HSE06": 0.75}}, {"nucleus": "⁷¹Ga of atom 45", "is": "a metal with a share of the trapped electrons", "neighbours": "O at 1.88, 1.90, 1.98 and 2.01 Å; nearest metal In at 2.62 Å", "from_the_defect_Å": 4.37, "in_the_perfect_film": "O at 1.89, 1.89, 1.90, 1.94 and 2.10 Å; nearest metal Ga at 2.78 Å", "moved_from_there_Å": 1.59, "s_electrons_gained_in_r²SCAN": 0.06, "in_the_perfect_film_in_r²SCAN": {"C_Q_MHz": -11.3, "η": 0.25}, "C_Q_MHz": {"r²SCAN": 7.3, "LAK": 8.0, "HSE06": 7.9}, "η": {"r²SCAN": 0.93, "LAK": 0.95, "HSE06": 0.94}}], "other_atoms_within_4_Å": {"columns": "the atom (and its neighbours), its distance from the defect in Å, C_Q in MHz in the perfect film in r²SCAN, the same here in r²SCAN, LAK and HSE06, and η here in r²SCAN", "rows": ["O 124 (InGa2, was In2Ga) 1.63 4.98 -3.97 -3.73 -4.17 0.84", "Ga 35 (4 O) 2.25 13.9 9.2 9.3 9.6 0.17", "In 18 (5 O, was 6 O) 2.51 -142 246 246 259 0.67", "Zn 49 (5 O) 2.61 -27.6 -25.7 -26.3 -26.5 0.27", "Ga 38 (4 O) 2.66 15.9 12.6 12.7 13.2 0.29", "O 89 (InGa2) 2.71 6.04 6.20 5.80 6.45 0.40", "O 140 (GaZn2) 2.77 2.78 4.40 4.21 4.48 0.11", "Ga 41 (5 O, was 4 O) 2.77 13.7 21.1 21.6 21.9 0.94", "O 90 (In2GaZn) 2.90 -1.80 2.50 2.35 2.63 0.44", "O 163 (InGa2, was In2Ga) 2.91 5.22 5.17 4.88 5.47 0.80", "O 84 (Ga2Zn2) 3.37 4.86 4.39 4.20 4.52 0.38", "Zn 60 (4 O) 3.49 31.1 30.6 31.1 31.2 0.91", "O 123 (In2GaZn) 3.58 3.78 4.41 4.04 4.65 0.07", "O 146 (In2GaZn) 3.61 -3.86 -3.86 -3.64 -4.02 0.26", "O 148 (Ga2Zn) 3.70 4.40 4.67 4.36 4.79 0.63", "Ga 44 (5 O) 3.75 -13.1 -15.5 -15.6 -16.0 0.61", "O 95 (In2Zn2) 3.77 3.90 -2.85 -2.72 -3.08 0.92", "O 153 (InGaZn) 3.99 5.55 5.23 4.88 5.41 0.56"]}, "run_times": ["r²SCAN ground state, with core levels and field gradients, in VASP, 2 runs (168 to 169 atoms): 471 to 573 s each on 16 vCPUs (AMD EPYC, Intel Xeon).", "LAK ground state, with core levels and field gradients, in VASP (169 atoms): 907 s on 16 vCPUs (AMD EPYC).", "HSE06 ground state, with core levels and field gradients, in VASP (169 atoms): 3,286 s on 16 vCPUs (AMD EPYC)."]}